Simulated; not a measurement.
{"formula": "Ho3ScO6", "space_group": "R-3", "property": "large polarons", "method": {"name": "r²SCAN, by Fröhlich's model and Feynman's solution of it, from the band masses, the Born charges and the vibrations at Γ", "program": "our DFT code", "known_error": "In our tests on six simple semiconductors and halides, the electrons' coupling lay within 20% of the value that follows from measurements in five (listed by Devreese, arXiv:cond-mat/0004497) and was half of it in CuCl (whose measured phonon we took from memory), and holes, edges of d or f bands and compounds of Pb, Bi or Po weren't tested; none of those tests used our PAW files with 4f in the core."}, "notes": ["With 4f held in the core, the band edges are those of the other electrons, and the real crystal may have a 4f level between them.", "Masses are in electron masses, at the polar phonons' energy from each band edge, and α is the Fröhlich coupling. The model leaves out short-range forces, which can trap a carrier whatever its α.", "Here k is in the reciprocal vectors of the cell that is given.", "The remaining notes are on the crystal's structure and ground state.", "Ho is calculated as trivalent, with its 4f electrons held in the core, so their moment and levels are left out. Its PAW file is pslibrary's, regenerated with an added f projector that was set by agreement with VASP.", "The gap in r²SCAN is usually too narrow, but the 4f levels that are left out, above all Pr's and Tb's, can really lie inside a wide gap, and make the real one narrower still."], "values": {"electron_frohlich_coupling": 1.78, "electron_polaron_binding_meV": 137, "electron_polaron_mass_m_e": 0.75, "hole_frohlich_coupling": null, "hole_polaron_binding_meV": null, "hole_polaron_mass_m_e": null, "mean_longitudinal_polar_phonon_meV": 75}, "structure": {"cell": {"a": 9.386, "c": 10.886}, "sites": [["Ho", "18f", 0.0412, 0.2669, 0.2057], ["Sc", "3a", 0, 0, 0], ["Sc", "3b", 0, 0, 0.5], ["O", "18f", 0.027, 0.2102, 0.4032], ["O", "18f", 0.0279, 0.1859, 0.8788]], "relaxed_in": "r²SCAN", "starting_structure": "a calculated one from the Materials Project"}, "ground_state": {"method": "r²SCAN", "program": "our DFT code", "energy_above_hull_meV_per_atom": 0, "magnetic_order_without_4f_moments": "none"}, "notes_on_the_results": {"notes": ["ε∞ is 3.87 and ε₀ is 12.7, and 1/ε∞ − 1/ε₀, as a mean over directions, is 0.180. The longitudinal polar modes that screen most lie between 68 and 80 meV.", "Electrons, at Γ: the conductivity mass is 0.54, and α uses ⟨√m⟩² = 0.54. Summed over the polar modes, α is 1.78, and with a mean phonon of 75 meV the length √(ħ/2mω) is 9.7 Å. The polaron is bound by 137 meV, and its mass is 0.75.", "Holes, at Γ: the conductivity mass is 4.0, and α uses ⟨√m⟩² = 4.1, over 2 bands. Summed over the polar modes, α is 4.92, and with a mean phonon of 75 meV the length √(ħ/2mω) is 3.5 Å. The polaron is bound by 398 meV, and its mass is 36. With the band's anisotropy, the coupling is taken to add to the polaron's mass as α = 6.37 would in a round band. The bands' mixing, which is left out, would make the polaron heavier. By direction and band, the masses run from about 0.67 to 17 or more, so one mass stands for them only roughly. The polaron's mass is unsure, since at so strong a coupling it rises steeply with any error in α, and the carrier may trap itself. None of these numbers for the holes counts as a value, since in r²SCAN another valley at a point near k = (0.24, 0.62, 0.04), or a flat stretch of the band, lies within 0.05 eV of their edge, and the model leaves that out."]}, "run_times": {"this_property": ["Our DFT code, r²SCAN DFPT Γ-point phonons, permittivity and Born charges with their ground state (20 atoms, 54 k-points): 20 min on 4 vCPUs (Intel Xeon 6975P-C).", "Our DFT code, r²SCAN single point with band energies (20 atoms, 54 k-points, bands at 77 k-points): 13 s on 16 vCPUs (AMD EPYC).", "Our DFT code, r²SCAN single point with band energies, 2 runs (20 atoms, 54 k-points, bands at 19 k-points): 13 to 15 s each on 4 vCPUs (AMD EPYC).", "Together these used 87 vCPU-minutes."]}}